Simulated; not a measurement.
{"title": "Solution and diffusion of Cl in amorphous Ru₈₀P₂₀", "host": "amorphous Ru₈₀P₂₀", "guest": "Cl", "method": "Plane-wave PAW DFT in VASP 6.6.1, as means over periodic cells of 100 to 120 atoms that learned potentials quenched. The learned potential PET-MAD-S 1.6 mapped the guest's sites and hops. r²SCAN chose among them, and relaxed the lowest site and the highest saddle. PBEsol and RPBE are single points on those structures, scaled to their own volumes of the host, and may themselves prefer others. The searches, relaxations and vibrations used 400 eV, the k-point (¼, ¼, ¼), Gaussian smearing of 0.15 eV and, for most elements, cheaper PAW files. The final single points used 500 eV, a shifted 2×2×2 mesh and smearing of 0.1 eV, extrapolated to none, with the files P_h, Cl_h, Ru_pv. Atoms were moved without spin. r²SCAN's final run was repeated from starting moments for the glass alone, and for another structure if that or a rough test of its own gained over 0.01 eV. The lower counts, and the other methods have no spin. r²SCAN favours moments, so a few μB in a cell needn't mean that the real glass is magnetic. The potential's own forces on the glass alone were subtracted from it, and we added weak springs against the glass's rearrangements, which it puts too low. Sites and tops were ranked by DFT's single points, less the potential's estimate of their further relaxation, and it also chose the steps of DFT's relaxations. The highest saddle was converged on DFT's forces, has a negative curvature along its mode, and was relaxed to both sides. The energies of the other sites and tops are r²SCAN's single points at structures that the potential relaxed, and so are too high, and can lie over the converged saddle. The chain's neighbours and jumps are all the potential's, and its sample of places is spread evenly over the potential's ranking.", "lab_check": "This sort of case hasn't been checked against measurements. For H in metallic glasses, the same calculation mostly gave barriers that were too high, by 30 to 80%, and too low a D.", "known_errors": "Six cells with H, O or F were repeated in r²SCAN in four ways: on a 3×3×3 mesh, at 600 eV with more exact PAW files, relaxed on the final settings, and in a second program (our DFT code). The activation energy of diffusion moved by at most 0.08 eV or 6%, and the solution energy by at most 0.03 eV or 14% for H, and 0.11 eV or 3% for O and F. The search can err by more. A harder map, from another seed, changed neither energy in three cells with H. In six with O or F it left the solution energy alone, and changed the activation energy by −7 to +3%, or once by −13% through a fall of the glass's own. In three with Cl it moved the solution energy by −0.9 to +0.2 eV (up to 70%), and the activation energy by −8 to +39%. Relaxing four more sites in DFT gave a lower total energy in 2 of 12 cells with O or F, by 8 and 24% of the activation energy, perhaps through falls of the glass's own. No other guest had these tests. They came before a further search, with the guest in each host atom's place, which a cell names if it had it. Between the cells of one glass, the activation energy of diffusion has a standard deviation of about 15%. The solution energy's is 0.06 eV for H in alloys and 0.2 eV in nitrides and carbides (of a typical 0.4 eV), 0.2 to 0.3 eV for N, O and F (about 10%), 0.3 to 0.4 eV for B, C and Cl (35 to 50%), and 0.2, 0.45 and 0.7 eV for He, S and Ar (about 20%). Br's is 0.7 eV, as large as its typical value. A smaller difference between two hosts may be chance.", "the_host": {"cells": "3 periodic cells with no surface, chosen from four or five for a low energy and no strong Bragg peak, though so small a cell can be partly ordered or demixed. Learned potentials quenched them from the melt (NEP89, under 1 GPa, at about 2 and 40 K/ps). The learned PET-MAD-S 1.6 annealed each briefly and kept whichever of 500 or more local disturbances, swaps of unlike atoms among them, lowered it, and r²SCAN relaxed it to about zero stress, in our DFT code, which also gave its density and modulus. Such a glass can still settle further, and a deposited film can be more porous, less pure or crystalline.", "atoms_in_a_cell": {"P": 20, "Ru": 80}, "density_g_cm3": 10.66, "rough_bulk_modulus_GPa": 290.0}, "definitions": "The guest is one added, neutral atom in a cell of fixed size. No atom is taken out, so a slow reaction with the film could end lower. Its solution energy is that of the lowest site found, over the glass and one atom's share of Cl₂ gas, in the same method. The activation energy of permeation is that of the highest saddle on the lowest chain of hops found that repeats without end, in whichever direction is easiest, from the same zero, and can be negative. That of diffusion is the difference of the two. Both are for a dilute guest that has found the lowest site, with no pores, surfaces or other guests, and none of the three includes vibrations. A chain restores the glass once in each period, so any easier way that leaves it changed, as by trading places with its atoms, is missed. Sites at which the potential shows that the glass has had a fall of its own aren't used. Where DFT still finds that the glass's moves at the site or the saddle lower it without the guest, that energy counts from the lower glass. The guest's own damage can hide such a fall, and none is taken out of the total energies of the chain and the other places. Vibrations are the guest's own, harmonic, with the host held, and at the saddle the two highest count. All three can be real there, since the unstable mode also moves the host. A zero-point term is to be added to its energy. D can be off by several orders of magnitude, and by most when cold. It's the chain's mean squared jump times the quantum harmonic rate from the lowest site over the highest saddle, with no tunnelling, no other sites filled and no other saddles. Its mean over the cells is geometric. A partial volume comes from the rise in pressure and the host's rough bulk modulus, and so does the estimated change at a relaxed volume, which isn't included in any value. Neighbours are at most 15% farther than the nearest atom, or 28% once each distance is divided by the sum of the two covalent radii. atoms_near gives the x, y and z from the guest, in Å, of the atoms within 3.4 Å. Charges are Bader's.", "means_over_the_cells": {"solution_energy_eV": {"PBEsol": 1.45, "RPBE": 2.02}, "activation_energy_of_permeation_eV": {"r²SCAN": 4.06, "PBEsol": 3.89, "RPBE": 4.28}, "activation_energy_of_diffusion_eV": {"r²SCAN": 2.36, "PBEsol": 2.44, "RPBE": 2.25}, "zero-point_terms_eV": {"r²SCAN": {"solution_energy": 0.03, "activation_energy_of_permeation": 0.03, "activation_energy_of_diffusion": 0.0}}, "log10_of_D_in_m²_per_s": {"25 °C": {"r²SCAN": -47.1, "PBEsol": -48.5, "RPBE": -45.3, "spread": 3.2}, "100 °C": {"r²SCAN": -39.0, "PBEsol": -40.2, "RPBE": -37.6, "spread": 2.6}, "400 °C": {"r²SCAN": -24.8, "PBEsol": -25.5, "RPBE": -24.0, "spread": 1.4}}, "log10_of_the_ideal_gas's_pressure_in_bar_that_half_fills_the_lowest_site": {"25 °C": {"r²SCAN": 67.9, "PBEsol": 59.2, "RPBE": 78.7, "spread": 19.6}, "100 °C": {"r²SCAN": 56.2, "PBEsol": 49.2, "RPBE": 64.8, "spread": 15.6}, "400 °C": {"r²SCAN": 35.2, "PBEsol": 31.3, "RPBE": 40.0, "spread": 8.7}}}, "methods_agree_on_the_sign_of": {"solution_energy": true, "activation_energy_of_permeation": true}, "methods'_spread_as_a_%_of_the_activation_energy_of_diffusion": 8, "by_cell": {"cell 1": {"search": "On the potential, 220 starts, 100 shakes of the lower sites and 490 rough paths gave sites at 134 places over 1 Å apart, and 33 saddles. No saddles were found to join 8 of the paths that were refined, which count by their highest points. In its further search for the lowest site, 813 starts had the guest in a host atom's place, and that atom in a hole beside it.", "solution_energy_eV": {"PBEsol": 1.37, "RPBE": 1.92}, "activation_energy_of_permeation_eV": {"r²SCAN": 4.25, "PBEsol": 3.97, "RPBE": 4.45}, "activation_energy_of_diffusion_eV": {"r²SCAN": 2.68, "PBEsol": 2.6, "RPBE": 2.53}, "r²SCAN": {"lowest_site": {"neighbours_Å": "Ru 2.31, Ru 2.34, Ru 2.38, Ru 2.47, Ru 2.56, Ru 2.79", "charge_e": -0.51, "cell's_moment_μB": {"with_the_guest": 0.0, "glass_alone": 0.0}, "wavenumbers_per_cm": "195, 261, 306", "partial_volume_Å³": 19.4, "estimated_change_at_a_relaxed_volume_eV": -0.37, "host's_largest_move_Å": "Ru 2.43", "without_the_guest": "the glass relaxes to another state, at +0.63 eV on the searches' settings"}, "highest_saddle": {"neighbours_Å": "Ru 2.20, Ru 2.24, Ru 2.24, Ru 2.27, Ru 2.29, Ru 2.74", "charge_e": -0.58, "cell's_moment_μB": {"with_the_guest": 0.0, "glass_alone": 0.0}, "wavenumbers_per_cm": "263, 371, 398", "partial_volume_Å³": 19.2, "estimated_change_at_a_relaxed_volume_eV": -0.36, "host's_largest_move_Å": "Ru 0.67", "without_the_guest": "the glass relaxes back", "atoms_near": "Ru 0.43 -2.03 0.71; Ru -0.23 -0.49 -2.17; Ru -0.38 0.73 2.08; Ru 1.96 1.09 0.35; Ru -1.54 1.69 -0.14; Ru -2.57 -0.89 -0.32; Ru 0.52 2.02 -2.01; P 2.15 -0.72 -1.96; Ru 1.91 -0.70 2.39; Ru 0.43 3.15 0.59; Ru -1.85 -1.40 2.25"}, "total_energies_over_the_lowest_site's_on_the_searches'_settings_eV": {"an_even_sample_of_the_places": [["5 Ru", 1.32], ["6 Ru", 1.93], ["6 Ru", 2.04], ["6 Ru", 2.31], ["5 Ru", 2.77], ["6 Ru", 2.46], ["6 Ru", 3.02], ["5 Ru", 2.92], ["5 Ru", 3.45], ["4 Ru", 3.67]], "one_period_of_the_chain": [{"from": "5 Ru", "site_eV": 1.79, "jump_Å": 3.1, "through": "6 Ru", "converged_saddle_eV": 2.47}, {"from": "7 Ru", "site_eV": 1.85, "jump_Å": 1.1, "through": "5 Ru", "top_eV": 1.72}, {"from": "5 Ru", "site_eV": 1.63, "jump_Å": 0.1, "through": "5 Ru", "top_eV": 1.74}, {"from": "5 Ru", "site_eV": 1.79, "jump_Å": 2.1, "through": "7 Ru", "top_eV": 2.27}, {"from": "6 Ru", "site_eV": 2.09, "jump_Å": 1.8, "through": "5 Ru", "top_eV": 2.6}, {"from": "5 Ru", "site_eV": 1.93, "jump_Å": 0.4, "through": "5 Ru", "top_eV": 1.93}, {"from": "6 Ru", "site_eV": 1.49, "jump_Å": 1.7, "through": "5 Ru", "top_eV": 1.75}, {"from": "6 Ru", "site_eV": 1.04, "jump_Å": 0.1, "through": "6 Ru", "top_eV": 1.13}, {"from": "6 Ru", "site_eV": 1.3, "jump_Å": 2.1, "through": "5 Ru", "top_eV": 2.17}, {"from": "4 Ru", "site_eV": 1.93, "jump_Å": 0.2, "through": "4 Ru", "top_eV": 1.89}, {"from": "4 Ru", "site_eV": 1.9, "jump_Å": 1.4, "through": "6 Ru", "rough_path's_top_eV": 2.39}, {"from": "5 Ru", "site_eV": 2.24, "jump_Å": 1.5, "through": "7 Ru", "top_eV": 2.25}, {"from": "6 Ru", "site_eV": 1.63, "jump_Å": 1.6, "through": "7 Ru", "top_eV": 2.05}, {"from": "4 Ru", "site_eV": 1.89, "jump_Å": 0.9, "through": "5 Ru", "top_eV": 2.22}, {"from": "6 Ru", "site_eV": 1.86, "jump_Å": 0.8, "through": "6 Ru", "top_eV": 1.98}, {"from": "6 Ru", "site_eV": 1.72, "jump_Å": 0.4, "through": "6 Ru", "top_eV": 1.7}, {"from": "5 Ru", "site_eV": 1.69, "jump_Å": 0.1, "saddle": "none on the potential"}, {"from": "5 Ru", "site_eV": 1.82, "jump_Å": 1.4, "through": "4 Ru", "top_eV": 1.94}, {"from": "5 Ru", "site_eV": 2.0, "jump_Å": 2.4, "through": "6 Ru", "rough_path's_top_eV": 2.41}, {"from": "6 Ru", "site_eV": 2.01, "jump_Å": 1.8, "through": "7 Ru", "rough_path's_top_eV": 2.06}, {"from": "5 Ru", "site_eV": 1.35, "jump_Å": 1.0, "through": "5 Ru", "top_eV": 1.95}]}}}, "cell 2": {"search": "On the potential, 220 starts, 100 shakes of the lower sites and 725 rough paths gave sites at 142 places over 1 Å apart, and 82 saddles. No saddles were found to join 24 of the paths that were refined, which count by their highest points. In its further search for the lowest site, 811 starts had the guest in a host atom's place, and that atom in a hole beside it.", "solution_energy_eV": {"PBEsol": 1.74, "RPBE": 2.36}, "activation_energy_of_permeation_eV": {"r²SCAN": 4.46, "PBEsol": 4.32, "RPBE": 4.67}, "activation_energy_of_diffusion_eV": {"r²SCAN": 2.4, "PBEsol": 2.59, "RPBE": 2.3}, "r²SCAN": {"lowest_site": {"neighbours_Å": "Ru 2.30, Ru 2.30, Ru 2.37, Ru 2.37, Ru 2.59, Ru 2.93", "charge_e": -0.51, "cell's_moment_μB": {"with_the_guest": 0.0, "glass_alone": 0.0}, "wavenumbers_per_cm": "286, 295, 311", "partial_volume_Å³": 16.5, "estimated_change_at_a_relaxed_volume_eV": -0.26, "host's_largest_move_Å": "Ru 1.26", "without_the_guest": "the glass relaxes back"}, "highest_saddle": {"neighbours_Å": "Ru 2.18, Ru 2.22, Ru 2.23, Ru 2.28, Ru 2.54, Ru 2.71", "charge_e": -0.55, "cell's_moment_μB": {"with_the_guest": 0.0, "glass_alone": 0.0}, "wavenumbers_per_cm": "248, 366, 407", "partial_volume_Å³": 20.4, "estimated_change_at_a_relaxed_volume_eV": -0.38, "host's_largest_move_Å": "Ru 0.82", "without_the_guest": "the glass relaxes back", "atoms_near": "Ru -0.28 1.23 1.77; Ru -0.14 1.00 -1.98; Ru -0.60 -1.97 0.87; Ru 2.21 -0.41 -0.35; Ru -0.12 -1.75 -1.83; Ru -2.52 0.86 -0.52; Ru -0.23 3.22 -0.37; P 1.15 -3.13 -0.24"}, "total_energies_over_the_lowest_site's_on_the_searches'_settings_eV": {"an_even_sample_of_the_places": [["5 Ru", 1.38], ["5 Ru", 1.44], ["5 Ru", 1.68], ["6 Ru", 1.57], ["4 Ru", 2.22], ["5 Ru", 2.24], ["5 Ru", 2.24], ["5 Ru", 2.5], ["1 P, 5 Ru", 2.48], ["4 Ru", 2.92]], "one_period_of_the_chain": [{"from": "5 Ru", "site_eV": 1.88, "jump_Å": 1.9, "through": "6 Ru", "converged_saddle_eV": 2.29}, {"from": "6 Ru", "site_eV": 1.85, "jump_Å": 0.9, "through": "6 Ru", "top_eV": 1.99}, {"from": "6 Ru", "site_eV": 1.71, "jump_Å": 1.2, "through": "6 Ru", "rough_path's_top_eV": 2.3}, {"from": "5 Ru", "site_eV": 2.23, "jump_Å": 1.3, "through": "6 Ru", "rough_path's_top_eV": 2.06}, {"from": "6 Ru", "site_eV": 1.46, "jump_Å": 0.1, "saddle": "none on the potential"}, {"from": "5 Ru", "site_eV": 1.45, "jump_Å": 1.0, "through": "5 Ru", "top_eV": 2.25}, {"from": "4 Ru", "site_eV": 2.18, "jump_Å": 0.8, "through": "6 Ru", "top_eV": 2.5}, {"from": "6 Ru", "site_eV": 2.39, "jump_Å": 1.0, "through": "6 Ru", "top_eV": 2.32}, {"from": "6 Ru", "site_eV": 1.57, "jump_Å": 2.0, "through": "6 Ru", "top_eV": 2.14}, {"from": "8 Ru", "site_eV": 1.45, "jump_Å": 1.6, "through": "6 Ru", "top_eV": 1.94}, {"from": "5 Ru", "site_eV": 1.41, "jump_Å": 1.3, "through": "5 Ru", "top_eV": 1.64}, {"from": "4 Ru", "site_eV": 1.26, "jump_Å": 0.9, "through": "6 Ru", "top_eV": 1.42}, {"from": "5 Ru", "site_eV": 1.44, "jump_Å": 0.5, "saddle": "none on the potential"}, {"from": "6 Ru", "site_eV": 1.68, "jump_Å": 1.4, "through": "5 Ru", "top_eV": 1.61}, {"from": "5 Ru", "site_eV": 1.15, "jump_Å": 1.4, "through": "7 Ru", "top_eV": 1.74}, {"from": "7 Ru", "site_eV": 1.67, "jump_Å": 1.0, "through": "6 Ru", "top_eV": 2.27}]}}}, "cell 3": {"search": "On the potential, 220 starts, 100 shakes of the lower sites and 344 rough paths gave sites at 135 places over 1 Å apart, and 36 saddles. No saddles were found to join 16 of the paths that were refined, which count by their highest points. In its further search for the lowest site, 833 starts had the guest in a host atom's place, and that atom in a hole beside it.", "solution_energy_eV": {"PBEsol": 1.23, "RPBE": 1.8}, "activation_energy_of_permeation_eV": {"r²SCAN": 3.48, "PBEsol": 3.38, "RPBE": 3.72}, "activation_energy_of_diffusion_eV": {"r²SCAN": 1.99, "PBEsol": 2.14, "RPBE": 1.92}, "r²SCAN": {"lowest_site": {"neighbours_Å": "Ru 2.34, Ru 2.37, Ru 2.40, Ru 2.54, Ru 2.62, Ru 2.98", "charge_e": -0.5, "cell's_moment_μB": {"with_the_guest": 0.0, "glass_alone": 0.0}, "wavenumbers_per_cm": "184, 261, 298", "partial_volume_Å³": 16.1, "estimated_change_at_a_relaxed_volume_eV": -0.26, "host's_largest_move_Å": "P 2.34", "without_the_guest": "the glass relaxes to another state, at +0.29 eV on the searches' settings", "atoms_near": "Ru -2.08 0.22 -1.03; Ru -0.32 -1.18 2.03; Ru 2.05 -0.80 -0.98; Ru -0.06 -2.19 -1.29; Ru 0.32 0.34 -2.57; Ru 2.00 1.85 -1.23; P 1.47 2.53 0.95; P 2.09 -1.15 1.99; Ru -1.76 2.36 1.13; P -0.87 0.99 2.93; P -1.72 2.45 -1.28; P -2.26 -2.16 0.95; Ru 3.03 0.77 1.14; Ru 1.52 -2.90 0.65; Ru -2.87 0.12 1.72"}, "highest_saddle": {"neighbours_Å": "Ru 2.25, Ru 2.27, Ru 2.29, Ru 2.37", "charge_e": -0.48, "cell's_moment_μB": {"with_the_guest": 0.0, "glass_alone": 0.0}, "wavenumbers_per_cm": "260, 316, 382", "partial_volume_Å³": 21.6, "estimated_change_at_a_relaxed_volume_eV": -0.42, "host's_largest_move_Å": "Ru 1.32", "without_the_guest": "the glass relaxes back"}, "total_energies_over_the_lowest_site's_on_the_searches'_settings_eV": {"an_even_sample_of_the_places": [["6 Ru", 1.12], ["7 Ru", 1.81], ["6 Ru", 1.83], ["7 Ru", 2.61], ["6 Ru", 2.76], ["1 P, 5 Ru", 2.84], ["4 Ru", 2.75], ["5 Ru", 2.78], ["6 Ru", 3.5], ["1 P, 5 Ru", 3.8]], "one_period_of_the_chain": [{"from": "5 Ru", "site_eV": 1.16, "jump_Å": 2.3, "through": "4 Ru", "converged_saddle_eV": 2.11}, {"from": "6 Ru", "site_eV": 1.99, "jump_Å": 1.1, "through": "7 Ru", "top_eV": 2.3}, {"from": "7 Ru", "site_eV": 2.08, "jump_Å": 1.5, "saddle": "none on the potential"}, {"from": "4 Ru", "site_eV": 1.6, "jump_Å": 1.2, "through": "6 Ru", "converged_saddle_eV": 1.99}, {"from": "6 Ru", "site_eV": 2.06, "jump_Å": 0.8, "through": "6 Ru", "top_eV": 2.13}, {"from": "4 Ru", "site_eV": 2.05, "jump_Å": 1.3, "through": "7 Ru", "top_eV": 2.19}, {"from": "6 Ru", "site_eV": 1.86, "jump_Å": 0.7, "through": "6 Ru", "top_eV": 2.14}, {"from": "6 Ru", "site_eV": 1.96, "jump_Å": 0.4, "saddle": "none on the potential"}, {"from": "5 Ru", "site_eV": 1.68, "jump_Å": 0.1, "through": "5 Ru", "top_eV": 1.7}, {"from": "5 Ru", "site_eV": 1.71, "jump_Å": 1.6, "through": "5 Ru", "top_eV": 2.42}, {"from": "6 Ru", "site_eV": 2.57, "jump_Å": 0.3, "through": "6 Ru", "converged_saddle_eV": 2.06}, {"from": "6 Ru", "site_eV": 2.45, "jump_Å": 0.3, "through": "6 Ru", "top_eV": 2.44}, {"from": "7 Ru", "site_eV": 2.26, "jump_Å": 0.7, "through": "7 Ru", "top_eV": 2.2}, {"from": "5 Ru", "site_eV": 1.64, "jump_Å": 1.2, "through": "6 Ru", "top_eV": 2.42}, {"from": "6 Ru", "site_eV": 1.57, "jump_Å": 0.6, "through": "5 Ru", "top_eV": 1.52}, {"from": "5 Ru", "site_eV": 1.55, "jump_Å": 1.2, "through": "5 Ru", "top_eV": 2.07}, {"from": "5 Ru", "site_eV": 1.71, "jump_Å": 0.5, "saddle": "none on the potential"}, {"from": "6 Ru", "site_eV": 1.73, "jump_Å": 1.4, "through": "5 Ru", "rough_path's_top_eV": 1.81}, {"from": "5 Ru", "site_eV": 1.45, "jump_Å": 0.1, "through": "6 Ru", "top_eV": 1.43}, {"from": "6 Ru", "site_eV": 1.3, "jump_Å": 0.2, "through": "6 Ru", "top_eV": 1.46}, {"from": "6 Ru", "site_eV": 1.03, "jump_Å": 0.6, "through": "6 Ru", "top_eV": 1.43}, {"from": "4 Ru", "site_eV": 1.33, "jump_Å": 0.7, "through": "6 Ru", "rough_path's_top_eV": 1.45}, {"from": "6 Ru", "site_eV": 1.52, "jump_Å": 2.6, "through": "5 Ru", "rough_path's_top_eV": 2.34}, {"from": "5 Ru", "site_eV": 2.16, "jump_Å": 2.6, "through": "4 Ru", "rough_path's_top_eV": 1.82}, {"from": "4 Ru", "site_eV": 1.85, "jump_Å": 1.1, "through": "4 Ru", "top_eV": 2.01}, {"from": "4 Ru", "site_eV": 1.86, "jump_Å": 0.4, "through": "5 Ru", "top_eV": 1.8}]}}}}, "doubts": ["Some of these results are doubtful; see the notes after them."], "notes_on_the_results": {"doubts": ["In cell 1, at the lowest site one of the host's Ru atoms has moved 2.4 Å, to another place. The search can miss lower sites of that sort, and the way to this one wasn't calculated.", "In cell 1, the motion across the highest saddle is chiefly that of the host's atoms, so the guest's own vibrations give a poor prefactor.", "In cell 3, at the lowest site one of the host's P atoms has moved 2.3 Å, to another place. The search can miss lower sites of that sort, and the way to this one wasn't calculated.", "In cell 3, the motion across the highest saddle is chiefly that of the host's atoms, so the guest's own vibrations give a poor prefactor."]}, "run_times": ["r²SCAN relaxation of the glass alone, in VASP, 3 runs (100 atoms): 416 to 530 s each on 16 vCPUs (Intel Xeon).", "a map of the guest's sites and hops on the learned potential PET-MAD-S 1.6, 3 runs (101 atoms): 4,387 to 10,003 s each on 32 vCPUs (AMD EPYC, Intel Xeon).", "r²SCAN single points, relaxations and vibrations at the guest's sites, in VASP, 6 runs (101 atoms): 1,374 to 3,896 s each on 32 vCPUs (AMD EPYC, Intel Xeon).", "final r²SCAN single point without spin, in VASP, 11 runs (100 to 101 atoms): 1,121 to 2,499 s each on 32 vCPUs (AMD EPYC, Intel Xeon).", "final r²SCAN single point with spin, in VASP, 3 runs (100 atoms): 2,387 to 4,649 s each on 32 vCPUs (AMD EPYC).", "r²SCAN single points with and without spin, in VASP, 8 runs (101 atoms): 579 to 1,312 s each on 16 vCPUs (AMD EPYC, Intel Xeon).", "final PBEsol single point without spin, in VASP, 11 runs (100 to 101 atoms): 355 to 658 s each on 32 vCPUs (AMD EPYC, Intel Xeon).", "final RPBE single point without spin, in VASP, 11 runs (100 to 101 atoms): 385 to 786 s each on 32 vCPUs (AMD EPYC, Intel Xeon).", "r²SCAN relaxation of the glass with its guest taken out, in VASP, 17 runs (100 atoms): 762 to 2,275 s each on 16 vCPUs (AMD EPYC, Intel Xeon).", "r²SCAN single points, saddles and vibrations along the guest's chains of hops, in VASP, 3 runs (101 atoms): 15,915 to 39,709 s each on 32 vCPUs (AMD EPYC).", "the guest in the host's atoms' places, on the learned potential PET-MAD-S 1.6, 3 runs (101 atoms): 1,514 to 1,561 s each on 32 vCPUs (AMD EPYC).", "r²SCAN single points of the guest's gas or crystal, in VASP (2 atoms): 239 s on 16 vCPUs (AMD EPYC).", "PBEsol single points of the guest's gas or crystal, in VASP (2 atoms): 205 s on 16 vCPUs (AMD EPYC).", "RPBE single points of the guest's gas or crystal, in VASP (2 atoms): 205 s on 16 vCPUs (AMD EPYC)."]}